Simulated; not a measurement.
{"formula": "NaLi2CuBr4", "space_group": "I-42m", "property": "point defect", "of": {"defect": "Li on Cu's site"}, "method": {"name": "HSE06 supercell at one k-point, with the atoms held where r²SCAN+rVV10 left them after a search in PBEsol, and corrected for its size", "program": "VASP 6.6.1, with our DFT code for the band gap and the permittivities, and pydefect 0.10.1 for the correction"}, "notes": ["Charges from +2 to −2 were calculated, in a supercell of 48 atoms whose images lie 11.1 Å apart. There, at one mean-value k-point, away from Γ, VASP relaxed twelve defect structures with PBEsol, and then, with r²SCAN+rVV10, the best at each charge that the defect held. A relaxation stops, often at its first step in the second functional, once it is predicted to gain under 4 meV more in the first or 8 meV in the second, and that gain is counted. One that runs out of steps may have up to 50 meV left. The size correction (after Kumagai and Oba) uses a static permittivity of 4.7.", "An electron that might trap itself beside it wasn't sought.", "The remaining notes are on the crystal's structure and ground state.", "r²SCAN binds monovalent Cu in halides too weakly against divalent Cu and the metal, by 0.3 to 0.5 eV for each Cu atom in our tests against measurement. So it makes the real CuCl, CuBr and CuI unstable, and halides with less Cu too stable.", "r²SCAN+rVV10 puts Cu's and Ag's filled d levels too high, so such a compound's gap is typically 1 to 2 eV too narrow, and can close."], "caution": "Some of these results are doubtful; see the notes after them.", "values": {"stable_charges": null, "transition_levels": null}, "structure": {"cell": {"a": 6.039, "c": 11.353}, "sites": [["Na", "2a", 0, 0, 0], ["Li", "4d", 0, 0.5, 0.25], ["Cu", "2b", 0, 0, 0.5], ["Br", "8i", 0.2263, 0.2263, 0.3675]], "relaxed_in": "r²SCAN+rVV10", "starting_structure": "a calculated one from the Alexandria database"}, "ground_state": {"method": "r²SCAN+rVV10", "program": "our DFT code", "energy_above_hull_meV_per_atom": 66, "magnetic_order": "none"}, "notes_on_the_results": {"notes": ["VASP then ran HSE06 on two of the defect's structures and on the perfect cell, with the atoms held. Those are the states that were stable in r²SCAN or might become so, and the hybrid hasn't tested any other charge. The valence-band top is the perfect cell's highest level, moved by r²SCAN's step from its k-point to the true top, and the gap of 4.0 eV is HSE06's by our DFT code.", "Its levels in HSE06 aren't settled, since the study in r²SCAN, with self-interaction taken out, traps a hole on it, and the hybrid binds it less than that study does, and by under 0.6 eV if at all, on a structure from that study.", "Counting from the valence-band top, the study from r²SCAN+rVV10's energies, in the same gap, has (+1/0) at 0.47 eV. That study's energy at a charge of +1 isn't plain r²SCAN's, whose self-interaction tends to spread a carrier. The trapped hole's energy is taken from its orbital, as calculated in the same structure without that carrier. Not all of that study's levels are settled.", "These further numbers aren't settled. A state at a charge of +1 isn't counted, since some of the charge is in a band. If it is counted, then by HSE06's own states, at +1 and 0, (+1/0) lies 0.04 eV above the valence-band top. The energy of so spread a hole depends on the cell. At its one k-point, the perfect crystal's highest filled level lies 0.01 eV below the valence-band top, and the hole gains up to 0.11 eV by exchange with itself."], "on_the_method": {"known_error": "This sort of defect wasn't checked systematically, but donors' levels deeper than 0.1 eV were 0.3 eV from measured ones on average, and anion vacancies' 0.5 eV."}}, "run_times": {"this_property": ["Our DFT code, r²SCAN single point, 2 runs (8 atoms): 10 s (75 k-points) and 13 s (200 k-points) on 4 vCPUs (Intel Xeon).", "Our DFT code, r²SCAN single point with band energies, 3 runs (8 atoms): from 11 s (75 k-points, bands at 3 k-points) to 16 s (75 k-points, bands at 49 k-points) on 4 vCPUs (Intel Xeon), summing to 40 s.", "Our DFT code, HSE06 single point (8 atoms, 75 k-points): 33 s on 16 vCPUs (Intel Xeon).", "Our DFT code, r²SCAN DFPT Γ-point phonons, permittivity and Born charges with their ground state (8 atoms, 75 k-points, further k-points of its own for the field's response): 25 s on 16 vCPUs (Intel Xeon).", "pydefect, finite-size charge corrections, 15 runs: 2 s each on 4 vCPUs (Intel Xeon), summing to 30 s.", "Its runs, timed or not, include those on the perfect crystal, and the semilocal search for the defect's structures."]}}